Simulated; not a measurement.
{"fragment": "CHCHCHCHCH", "formula": "C5H5", "face": "NiAl(100)", "about": "Part of a network of reactions for the thermal atomic layer deposition of NiAl on itself. The slab was cut from the crystal at rev-vdW-DF2's lattice (a = 2.881 Å), and is 8.6 Å thick, with its lowest 57% of atoms held and Al outermost. In rev-vdW-DF2 its surface energy is 26% above that of the lowest face that was tried, (110), at chemical potentials midway between those of the film's equilibria with its two neighbouring solids. In rev-vdW-DF2's tests of this slab with Cl, CO and an adatom, a finer k-mesh than the energies' moved an energy of adsorption by up to 0.02 eV (1.4%), a wider cell (where the site was the same) by 0.007 eV (0.4%), and more held layers by 0.03 eV (1.9%), where the percentages are of those energies' mean size.", "method": "Plane-wave PAW DFT. rev-vdW-DF2 made the structures and vibrations, from starts that learned potentials proposed, and r²SCAN+rVV10, optB88-vdW and RPBE are single points on those structures. optB88-vdW is close kin to rev-vdW-DF2, so their agreement shows little, and RPBE has no dispersion, so it binds large fragments too weakly. A star marks what is adsorbed. Each fragment is alone in its cell on a clean face, where a film that grows is crowded and rough. Energies are electronic, with no zero-point energy unless they say so. The slab is Al48Ni36, with its lowest 48 atoms held, in a cell of 1.00 nm² by 25 Å, with a dipole correction. Its k-mesh is 2×2 shifted for structures and 3×3 shifted for energies, which are extrapolated from a Gaussian smearing of 0.2 eV. Each energy had a search for lower electronic states. rev-vdW-DF2's also tested for a magnet, and the other methods have spin only where it found one. Free molecules and solids were relaxed in rev-vdW-DF2 too, in cells and meshes of their own, and each method has one cutoff for them and the slab. Atoms count as bonded within 1.22 times the sum of their covalent radii plus 0.1 Å, and hollows of different stacking aren't told apart. Wavenumbers are with the slab held still, so by the reduced mass the stretch of a bond to one of its atoms is too low, by up to about half where that atom is much the lighter.", "search": "The learned potential PET-MAD relaxed 112 starts, which were made by docking it at random sites. It then tried 96 changes to the lowest. Another learned potential relaxed 144 more starts. DFT relaxed 2 of the proposed structures.", "known_errors": ["Against 9 binding energies of H, O and small molecules on Ru, Rh and Ir, derived from measurements, the mean absolute error was 0.33 eV (29% of the mean size) in rev-vdW-DF2, 0.49 (43%) in r²SCAN+rVV10, 0.33 (29%) in optB88-vdW and 0.29 (25%) in RPBE. In rev-vdW-DF2, all of them were too strong. RPBE's error is mostly that of NH₃ and two alkanes, which it binds too weakly or not at all. In rev-vdW-DF2, 7 differences between them of over 0.2 eV (0.61 on average) were 25% off, and 100% had the right sign. So rev-vdW-DF2 missed our pass mark (0.2 eV and 25%, with differences under 50% off and 85% right in sign). Trends between faces are barely tested. No measured case had a halogen, a precursor or a large ligand, or was on Mo or a compound.", "A random 75 early fragments were searched again, about three times as hard and from another seed. In rev-vdW-DF2 that found a state over 0.1 eV lower (3% of a mean formation energy) in 6 of them, by at most 0.8 eV. The larger ones among them had had about 50 to 65 starts on PET-MAD, where later ones have 112."], "first_starts_that_became_something_else_on_PET-MAD": {"(Cp)*": 8, "cyclo[CH(CH)CHCHCH]*": 6}, "formation_energy_eV": {"reaction": "5 CH4(g) → CHCHCHCHCH* + 7.5 H2(g)", "rev-vdW-DF2": 3.85, "r²SCAN+rVV10": 4.45, "optB88-vdW": 3.7, "RPBE": 5.43, "range": "1.73 eV, 40% of their mean size (0.75 eV without RPBE)", "signs": "agree"}, "in_rev-vdW-DF2": {"bonded": "C to 2 Al (×2); C to 1 Al (×2)", "bonds_to_the_slab_Å": {"C1–Al(s)": [2.04, 2.17], "C5–Al(s)": [2.09], "C7–Al(s)": [2.04], "C9–Al(s)": [2.01, 2.06]}, "own_bonds_Å": {"C1–C3": 1.42, "C3–C5": 1.44, "C5–C7": 1.54, "C7–C9": 1.56}, "bader_charge_e": -3.48, "bader_charges_e": {"C1": -1.06, "C3": -0.07, "C5": -0.49, "C7": -0.58, "C9": -1.29}, "work_function_eV": {"clean": 4.22, "with_it": 4.06}, "largest_move_of_a_slab_atom_Å": 0.26, "poses_and_their_eV_above_it_on_the_structures_mesh": [["C to 2 Al (×2); C to 1 Al (×2)", 0.0], ["C to 2 Al (×2); C to 1 Al (×2)", 0.02]], "structure_Å": "C1 0.00 0.00 1.65; H2 0.39 0.87 2.21; C3 -1.21 -0.48 2.21; H4 -1.68 0.20 2.93; C5 -2.01 -1.66 1.94; H6 -2.89 -1.69 2.60; C7 -1.42 -3.06 1.69; H8 -0.78 -3.34 2.55; C9 -2.51 -4.15 1.49; H10 -2.86 -4.58 2.44; Al(s) -1.00 0.95 -0.03; Al(s) 1.20 -0.61 0.12; Al(s) -2.63 -1.39 -0.03; Al(s) -0.30 -3.02 -0.01; Al(s) -4.01 -3.82 0.12; Al(s) -1.83 -5.41 0.07"}, "run_times": ["a search for a fragment's poses with the learned potential PET-MAD (94 atoms): 1,048 s on 16 vCPUs (Intel Xeon).", "relaxations with a learned potential, and not DFT (94 atoms): 11 s on one shared H100.", "rev-vdW-DF2 relaxation of a slab, 3 runs (84 to 94 atoms): 53 to 119 s each on 16 vCPUs (AMD EPYC, Intel Xeon).", "rev-vdW-DF2 single point on a slab, with a search for lower electronic states, 3 runs (84 to 94 atoms): 25 to 516 s each on 16 vCPUs (AMD EPYC, Intel Xeon).", "r²SCAN+rVV10 single point on a slab, with a search for lower electronic states, 2 runs (84 to 94 atoms): 214 to 238 s each on 16 vCPUs (Intel Xeon).", "optB88-vdW single point on a slab, with a search for lower electronic states, 2 runs (84 to 94 atoms): 37 to 117 s each on 16 vCPUs (AMD EPYC, Intel Xeon).", "RPBE single point on a slab, with a search for lower electronic states, 2 runs (84 to 94 atoms): 58 to 125 s each on 16 vCPUs (Intel Xeon).", "rev-vdW-DF2 force constants of an adsorbate by finite differences in the DFT code, 2 runs (94 atoms): 387 to 481 s each on 16 vCPUs (AMD EPYC, Intel Xeon)."]}